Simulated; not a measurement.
{"formula": "BaCN2", "space_group": "R-3c", "property": "point defect", "of": {"defect": "N vacancy"}, "method": {"name": "DD-RSH-CAM supercell at one k-point, with the atoms held where r²SCAN left them after a search in PBEsol, and corrected for its size", "program": "VASP 6.6.1, with our DFT code for the band gap and the permittivities, and pydefect 0.10.1 for the correction", "known_error": "Seven anion vacancies' levels were 0.2 eV from measured ones on average."}, "notes": ["The remaining notes are on the crystal's structure and ground state.", "A real form can lie above another if it is made at high pressure or temperature. DFT can also misrank two forms, as r²SCAN puts rutile above anatase, and hcp Co above bcc.", "The gap in r²SCAN is typically 20 to 30% too narrow, by our tests."], "caution": "Some of these results are doubtful; see the notes after them.", "structure": {"cell": {"a": 14.879, "c": 7.522}, "sites": [["Ba", "18e", 0.2084, 0, 0.25], ["C", "18e", 0.783, 0, 0.25], ["N", "36f", 0.0465, 0.2392, 0.8931]], "relaxed_in": "r²SCAN", "starting_structure": "a calculated one from the Materials Project"}, "values": {"host_band_gap_eV": 4.71, "stable_charges": [1, 0], "further_charges_may_be_stable": true, "transition_levels": [{"charges": "+1/0", "above_valence_band_eV": 4.25, "below_conduction_band_eV": 0.46}]}, "ground_state": {"method": "r²SCAN", "program": "our DFT code", "energy_above_hull_meV_per_atom": 53, "magnetic_order": "none"}, "notes_on_the_results": {"notes": ["By its imaginary polar vibration the perfect crystal would distort at 0 K, and these numbers are for the undistorted form.", "Charges from +3 to +1 were calculated, in a supercell of 48 atoms whose images lie 9.9 Å apart. There, at one mean-value k-point, away from Γ, VASP relaxed four defect structures with PBEsol, and then, with r²SCAN, the best at each charge that the defect held. A relaxation stops, often at its first step in the second functional, once it is predicted to gain under 4 meV more in the first or 8 meV in the second, and that gain is counted. One that runs out of steps may have up to 50 meV left. The size correction (after Kumagai and Oba) uses a static permittivity taken as 8.3 to 11.0 by axis. In our DFT code's perturbation theory with r²SCAN a polar vibration is imaginary, at 33i cm⁻¹, so the crystal has no static permittivity of its own, and that vibration is taken as real and very soft.", "VASP then ran DD-RSH-CAM on two of the defect's structures and on the perfect cell, with the atoms held. Those are the states that were stable in r²SCAN or might become so, and the hybrid hasn't tested any other charge. The valence-band top is the perfect cell's highest level, moved by r²SCAN's step from its k-point to the true top, and the gap of 4.7 eV is DD-RSH-CAM's by our DFT code. DD-RSH-CAM's share of exact exchange falls from 100% at short range to 32% at long range, which is the inverse of the crystal's electronic permittivity, and is half way between at 0.4 Å.", "As the Fermi level rises through the gap, the defect's charge goes from +1 to 0. (+1/0) lies 4.25 eV above the valence-band top and 0.46 eV below the conduction-band bottom. No negative state was found to be stable in the gap (but no starting structure put a second electron into the first one's distortion).", "Counting from the valence-band top, the study from r²SCAN's energies, in HSE06's gap of 3.3 eV, has (+1/0) at 2.69 eV. That puts (+1/0) 0.59 eV below HSE06's conduction-band bottom. That study's energy at a charge of 0 isn't plain r²SCAN's, whose self-interaction tends to spread a carrier. The trapped electron's energy is taken from its orbital, as calculated in the same structure without that carrier. Not all of that study's levels are settled.", "At a charge of +1, its nearest C (at first 1.23 Å away) moves about 0.5 Å inwards. At a charge of 0, with one unpaired electron and 59% of the atoms' spin on one N and two Ba, its nearest C (at first 1.23 Å away) moves about 0.5 Å inwards.", "At a charge of 0, DD-RSH-CAM leaves a force of 4.4 eV/Å, net of any in the perfect cell, on an atom, so that state might gain up to some tenths of an eV by relaxing. With self-interaction taken out, the study in r²SCAN traps an electron 0.59 eV from the conduction-band bottom, at a charge of 0. Methods can differ by half an eV or more on such a carrier, even on one structure.", "No run was made at a negative charge, since the search stops where PBEsol shows no level of the defect's own for more electrons, so such a state isn't ruled out.", "The remaining notes are on the crystal's structure and ground state.", "The crystal lies 53 meV per atom above another structure of this formula, one from our own calculations in space group I4/mcm."]}, "run_times": {"this_property": ["Our DFT code, r²SCAN DFPT permittivity and Born charges with their ground state (24 atoms, 32 k-points, further k-points of its own for the field's response): 37 s on 16 vCPUs (AMD EPYC).", "Our DFT code, RPA@r²SCAN dielectric matrix at one q-point with its ground state (24 atoms, 1 k-point, 2,005 empty bands, 150 eV screening cutoff): 58 s on 16 vCPUs (AMD EPYC).", "Our DFT code, DD-RSH-CAM single point (24 atoms, 3×3×3 k-mesh): 94 s on 16 vCPUs (AMD EPYC).", "Our DFT code, DD-RSH-CAM's screened stand-in single point with band energies (24 atoms, 3×3×3 k-mesh, bands at 2 k-points): 2.5 min on 16 vCPUs (AMD EPYC).", "Our DFT code, r²SCAN single point (24 atoms, 3×3×3 k-mesh): 10 s on 4 vCPUs (Intel Xeon 6975P-C).", "Our DFT code, HSE06 single point with band energies (24 atoms, 3×3×3 k-mesh, bands at 2 k-points): 2.2 min on 16 vCPUs (AMD EPYC).", "Our DFT code, r²SCAN single point with band energies (24 atoms, 54 k-points, bands at 4 k-points): 20 s on 4 vCPUs (AMD EPYC).", "Our DFT code, r²SCAN DFPT Γ-point phonons, permittivity and Born charges with their ground state (24 atoms, 32 k-points, further k-points of its own for the field's response): 89 s on 16 vCPUs (AMD EPYC).", "pydefect, finite-size charge corrections, 10 runs: 2 to 4 s each on 4 vCPUs (AMD EPYC), summing to 27 s.", "Its runs, timed or not, include those on the perfect crystal, and the semilocal search for the defect's structures."]}}